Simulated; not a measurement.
{"formula": "La3GdHf4O14", "space_group": "R-3m", "property": "relaxed structure and formation energy", "method": {"name": "r²SCAN", "program": "dft", "known_error": "On oxides and halides in our tests, it missed measured formation enthalpies by 0.07 eV per atom and volumes by 1% on average. Its competing phases and elements may have used any of our builds. Put on one zero, their energies agreed within 0.13 meV per atom in nine of ten, but about one magnetic run in fifty ended in another state."}, "notes": ["A learned potential took the relaxation's first steps, and DFT finished it. No distortion of lower symmetry was looked for, except any that an order of spins or orbitals brings, so the crystal may be unstable against one.", "The values with spin–orbit coupling rest on a further run, with no atom moved and the spins started along c. All the others leave it out.", "The hull is built from a list of measured and predicted phases of these elements, in the same method. Most of those were relaxed by a learned potential and then loosely by DFT, which in a few left the potential's cell as it was.", "In our tests the cohesive energies of 22 transition metals missed by 0.4 eV per atom on average, and a compound carries its elements' errors in proportion.", "A label such as Hf1 counts that element's sites, in the structure's order.", "Our list of phases has no other structure of this formula, so none was compared.", "The gap in r²SCAN is typically 20 to 30% too narrow, by our tests.", "With spin–orbit coupling a gap in r²SCAN is usually too narrow, so it needn't be nearer the real one than the gap without.", "r²SCAN can choose the wrong magnetic order, or give one to a crystal that really has none."], "caution": "Some of these results are doubtful; see the notes after them.", "values": {"formation_energy_eV_per_atom": -3.834, "energy_above_hull_meV_per_atom": 1, "cohesive_energy_eV_per_atom": 7.52, "band_gap_eV": 4.26, "gap_is_direct": false, "least_direct_gap_eV": 4.36, "density_g_per_cm3": 8.16, "volume_Å3_per_atom": 13.98, "magnetic_order": "ferromagnetic", "kind_of_order_is_decided_in_this_method": false, "net_moment_μB_per_formula_unit": 7.0, "formation_energy_with_spin_orbit_eV_per_atom": -3.832, "band_gap_with_spin_orbit_eV": 4.11, "dimensions_of_bonding": 3, "is_polar": false, "nearest_neighbours_Å": {"Hf–O": 2.08, "Gd–O": 2.24, "La–O": 2.35}, "neighbours": {"La": "8 O (2 at 2.35, 4 at 2.62 and 2 at 2.63 Å)", "Gd": "8 O (2 at 2.24 and 6 at 2.60 Å, the nearest two 180° apart)", "Hf1 and Hf2": "6 O at 2.08 to 2.09 Å [HfO₆ octahedron, angles 82 to 98°]", "O1": "1 Gd at 2.24 Å and 3 La at 2.35 Å", "O2": "2 Hf at 2.08 Å (131° apart) and 2 La at 2.62 Å", "O3": "2 Hf at 2.09 Å (131° apart), 1 Gd at 2.60 Å and 1 La at 2.63 Å"}, "shortest_distances_of_other_pairs_Å": {"La–La": 3.79, "La–Hf": 3.79, "Gd–Hf": 3.79, "Hf–Hf": 3.79, "La–Gd": 3.79}, "lowest_mixture_of_other_formulas": [{"formula": "La2Hf2O7", "space_group": "Fd-3m", "share_of_atoms": 0.75, "formation_energy_eV_per_atom": -3.848, "structure_is_from": "the Materials Project"}, {"formula": "Gd2Hf2O7", "space_group": "Fd-3m", "share_of_atoms": 0.25, "formation_energy_eV_per_atom": -3.799, "structure_is_from": "the Materials Project"}], "energy_above_that_mixture_meV_per_atom": 1}, "structure": {"cell": {"a": 7.577, "c": 18.561}, "sites": [["La", "9d", 0.5, 0, 0.5], ["Gd", "3a", 0, 0, 0], ["Hf", "3b", 0, 0, 0.5], ["Hf", "9e", 0.5, 0, 0], ["O", "6c", 0, 0, 0.1206], ["O", "18h", 0.1374, 0.8626, 0.4437], ["O", "18h", 0.1385, 0.8615, 0.6929]], "relaxed_in": "r²SCAN", "before_relaxation": {"source": "a guess, made by putting other elements into another crystal's structure, and relaxing or resizing it with learned potentials", "space_group": "R-3m", "cell": {"a": 7.553, "c": 18.502}, "sites": [["La", "9d", 0.5, 0, 0.5], ["Gd", "3a", 0, 0, 0], ["Hf", "3b", 0, 0, 0.5], ["Hf", "9e", 0.5, 0, 0], ["O", "6c", 0, 0, 0.1207], ["O", "18h", 0.1371, 0.8629, 0.4435], ["O", "18h", 0.1383, 0.8617, 0.6929]]}}, "notes_on_the_results": {"notes": ["Through its 8 O, La shares edges with 4 La, 2 Gd and 6 Hf. Through its 8 O, Gd shares edges with 6 La and 6 Hf. Through its 6 O, Hf1 shares edges with 6 La, and corners with 6 Hf (Hf–O–Hf 131°). Through its 6 O, Hf2 shares edges with 4 La and 2 Gd, and corners with 6 Hf (Hf–O–Hf 131°).", "The formation energy is relative to double hcp La, ferromagnetic hcp Gd, hcp Hf and O₂ molecules.", "The relaxed crystal is itself among the listed phases, one built by analogy with a form of La₃NdZr₄O₁₄.", "The magnetic order is undecided, since the lowest states are too close to rank with confidence. The spins lie 7.6 Å or more apart and hardly couple, so they would be paramagnetic at all but the lowest temperatures.", "The band gap runs from the top of the valence bands at Γ in the majority spin to the bottom of the conduction bands at the zone-boundary point k = (0, 0, 1.5) in the other. The least direct gap within one spin lies at the zone-boundary point k = (0, 0.5, 1). Here k is in the reciprocal axes of the conventional cell."]}, "run_times": {"relaxation_and_ground_state": ["The learned potential PET-OMat, first guess at the structure, which DFT may not use (22 atoms): 7 s on 4 vCPUs (Intel Xeon).", "r²SCAN single point, 4 runs (22 atoms, spin-polarised): from 18 s (3×3×3 k-mesh, light settings) to 29 s (50 k-points, light settings) on 4 vCPUs (Intel Xeon), summing to 98 s.", "r²SCAN single point, 6 runs (spin-polarised): from 17 s (44 atoms, 25 k-points, light settings) to 35 s (44 atoms, 64 k-points) on 16 vCPUs (Intel Xeon), summing to 2.5 min.", "r²SCAN relaxation (22 atoms, 3×3×3 k-mesh, spin-polarised, 5 steps): 13 s on 16 vCPUs (Intel Xeon).", "r²SCAN single point with band energies, 2 runs (22 atoms, 128 k-points, spin-polarised): 15 s (bands at 11 k-points) and 29 s (bands at 32 k-points) on 16 vCPUs (Intel Xeon).", "r²SCAN single point with band energies (22 atoms, 3×3×3 k-mesh, bands at 10 k-points, spin-polarised): 41 s on 4 vCPUs (Intel Xeon).", "r²SCAN+SOC single point with band energies, 2 runs (22 atoms, 3×3×3 k-mesh): 27 s (with a search for the band edges over many further k-points) and 32 s (bands at 10 k-points) on 16 vCPUs (Intel Xeon).", "Together these used 81 vCPU-minutes."]}}